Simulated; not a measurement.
{"formula": "Pb0.5La0.5Te", "space_group": "Fm-3m", "property": "random alloy", "of": {"alloy": "Pb1-xLaxTe", "x": 0.5}, "method": {"name": "r²SCAN+rVV10 on a special quasirandom cell of 60 atoms, at 0 K and without the entropy of mixing", "program": "The DFT code, and icet 4.0 for the arrangement", "known_error": "We have no test on such alloys, and in our tests on eight alloys of two metals, the mixing energy missed the measured or fitted one by 17 meV per atom on average, and by 48 in Cu–Au."}, "notes": ["Pb and La differ by an odd number of valence electrons. The cell has no spin and no defect to compensate that, where a real alloy may trap or compensate its carriers.", "Neither end member was found to have moments, and the cell was calculated without spin.", "The distances are means over each shared site's 6 nearest atoms in the structure that is given, and leave out any bond that the cell has formed since.", "The formation energy is relative to fcc Pb, double hcp La and trigonal Te."], "caution": "Some of these results are doubtful; see the notes after them.", "values": {"mixing_energy_meV_per_atom": 18.2, "interaction_parameter_eV_per_shared_site": 0.146, "formation_energy_eV_per_atom": -1.148, "density_g_per_cm3": 7.11, "volume_Å3_per_atom": 35.09, "volume_above_vegards_law_percent": 3.5, "mean_lengths_of_the_given_structures_bonds_Å": {"Pb–Te": 3.39, "La–Te": 3.31}}, "structure": {"cell": {"a": 6.552}, "sites": [[{"Pb": 0.5, "La": 0.5}, "4a", 0, 0, 0], ["Te", "4b", 0.5, 0.5, 0.5]], "relaxed_in": "r²SCAN+rVV10", "starting_structure": "one between the relaxed PbTe and LaTe, both begun in the structure of PbTe, which is a measured one from the Crystallography Open Database"}, "ground_state": {"method": "r²SCAN+rVV10", "program": "dft", "energy_above_hull_meV_per_atom": 153}, "notes_on_the_results": {"notes": ["The cell didn't keep the structure that is given, since its atoms moved up to 1.4 Å from their sites, so its values are those of a distorted form.", "The cell has no gap in r²SCAN+rVV10, so HSE06 wasn't run.", "By a learned potential, LaTe would distort in this structure and gain 3 meV per atom. Its energy and volume leave that out, while the alloy's cell was free to distort, so the mixing energy may be too low, and the departure from Vegard's law may be the distortion's.", "Among measured and predicted phases the hull is of La2Te3 (Pnma), PbTe (Fm-3m) and Pb, and lies 135 meV per atom below the end members in this structure, from which the mixing energy is taken.", "The mixing energy takes the end members on the cell's own k-points, and would be 18.3 meV per atom with them on their usual meshes. In our tests on small cells of metals, the k-points left errors of up to 4 meV per atom in the mixing energy.", "The structure is the supercell's average, in PbTe's symmetry, and the atoms lie up to 1.40 Å from its sites. A learned potential took the relaxation's first steps, and DFT finished it."]}, "run_times": {"this_property": ["r²SCAN+rVV10 single point, 3 runs (2 atoms): from 5 s (5×5×5 k-mesh, spin-polarised) to 10 s (8×8×8 k-mesh) on 4 vCPUs (Intel Xeon), summing to 20 s.", "r²SCAN+rVV10 single point (2 atoms, 1,800 k-points): 16 s on 16 vCPUs (AMD EPYC).", "r²SCAN+rVV10 relaxation (2 atoms, 5×5×5 k-mesh, 5 steps): 11 s on 4 vCPUs (Intel Xeon).", "r²SCAN+rVV10 single point with band energies, 2 runs (2 atoms, 5×5×5 k-mesh): 6 s (bands at 13 k-points) and 7 s (bands at 47 k-points) on 4 vCPUs (Intel Xeon).", "r²SCAN+rVV10+SOC single point with band energies, 2 runs (2 atoms, 5×5×5 k-mesh): 5 s (with a search for the band edges over many further k-points) and 10 s (bands at 9 k-points) on 4 vCPUs (Intel Xeon).", "The learned potential PET-MAD, first guess at the structure, which DFT may not use (2 atoms): 10 s on 4 vCPUs (AMD EPYC).", "r²SCAN+rVV10 single point, 9 runs: from 5 s (2 atoms, 5×5×5 k-mesh, spin-polarised) to 15 s (4 atoms, 512 k-points, spin-polarised, light settings) on 4 vCPUs (Intel Xeon), summing to 74 s.", "r²SCAN+rVV10 single point, 2 runs: 16 s (2 atoms, 1,800 k-points) and 3.0 min (60 atoms, 60 k-points) on 16 vCPUs.", "r²SCAN+rVV10 relaxation, 6 runs (2 atoms): from 5 s (8×8×8 k-mesh, 2 steps) to 17 s (7×7×7 k-mesh, spin-polarised, 8 steps) on 4 vCPUs (Intel Xeon), summing to 81 s.", "r²SCAN+rVV10 relaxation (60 atoms, 3×3×3 k-mesh, 7 steps): 10 min on 16 vCPUs (Intel Xeon).", "r²SCAN+rVV10 single point with band energies (2 atoms, 9×9×9 k-mesh, bands at 132 k-points): 9 s on 4 vCPUs (Intel Xeon).", "The learned potential PET-MAD, relaxations of the shaken end members, with the choice of their supercell (60 atoms): 46 s on 4 vCPUs (Intel Xeon).", "icet and the learned potential PET-MAD, search for a special quasirandom structure, and its relaxation to start DFT from (60 atoms): 84 s on 4 vCPUs (AMD EPYC).", "r²SCAN+rVV10 relaxation, unconverged (60 atoms, 3×3×3 k-mesh, 6 steps): 13 min on 16 vCPUs (Intel Xeon).", "Together these used 7.4 vCPU-hours.", "Of these, the runs added for a random alloy's supercell (methods run: r²SCAN+rVV10, a learned potential) used 7.4 vCPU-hours.", "A calculation may also rest on runs that weren't added for it.", "Its runs, timed or not, include those on its pure end members."]}}